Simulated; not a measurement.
{"material": "amorphous Ge₅S₅₀Te₄₅", "nominal_atomic_percent": {"Ge": 5.0, "S": 50.0, "Te": 45.0}, "how_its_cells_were_made": "A learned potential (a NEP) cooled 6 melts of about 100 atoms (starting temperature 1200 K) at 0.7 K/ps, under 0.3 GPa, and another, PET-MAD, annealed them. VASP, in r²SCAN+rVV10 without spin, then relaxed each glass's atoms and volume at 0 K. The melts were cooled under a load, which was chosen to bring six trial glasses near their measured densities. So fast a quench leaves more disorder than a real glass has, and the composition may really crystallise or unmix.", "cells": 5, "density": {"method": "The volume that VASP's r²SCAN+rVV10 gave after the learned potential's quench.", "known_error": "It was about 4% under the measured density in 32 chalcogenide glasses and films.", "g_per_cm3": 4.18}, "thermal_conductivity": {"method": "Calculated by the harmonic theory of Allen and Feldman, in r²SCAN+rVV10 without spin, by our plane-wave PAW DFT code. That relaxed each cell's atoms again at its volume, to 0.003 eV/Å, and found its force constants by perturbation theory, at 300 eV and Γ. They were interpolated to 4×4×4 wavevectors, with the long-ranged forces of the Born charges. Those forces are left out in cells 1, 2, 3 and 5, where the filled and empty levels at that k-point, which may be a defect's, lie within 0.5 eV, and the levels there are smeared by 0.05 eV. A mode's diffusivity sums its couplings to the others by the heat flux, and we gave that sum's delta function a Gaussian's standard deviation of 0.39 to 0.41 meV, which is four spacings of the lower half of the modes. The modes have Bose–Einstein statistics, and the structure is frozen at every temperature. Anharmonicity, the long free paths of sound waves, any electrons' heat and a film's interfaces are left out.", "known_error": "It usually reads low, and it failed its check on changes. For about 35 chalcogenide glasses and films at room temperature, it gave a median of about 0.75 of the measured value, and 0.6 to 1.15 for eight in ten. Most bulk selenides read about 0.7, as did Ge₂Sb₂Te₅, the best-measured film, while one laboratory's films and two Te-rich glasses mostly read high. It followed the changes among bulk Ge–Ga–Se glasses, but among like tellurides it did worse than assuming none. Other temperatures are unchecked, and many such glasses soften or crystallise below 600 K.", "numerical_tests": "In tests on about ten chalcogenide cells, another k-point moved the value at 300 K by up to 4%, and the recommended 500 eV by about 1% at most. Leaving out the Born charges' forces lowered it by 2 to 6%. VASP's force constants, with our own sum, gave 7% more in one cell. Twice the atoms moved GeSe₂'s by −1 ± 3%.", "cautions": ["Some of these results are doubtful; see the notes after them."], "at_300_k_w_per_m_k": 0.145, "its_standard_error_over_the_cells": 0.003, "by_cell_at_300_k_w_per_m_k": {"1": 0.145, "2": 0.145, "3": 0.155, "4": 0.144, "5": 0.135}, "thermal_diffusivity_at_300_k_mm2_per_s": 0.115, "by_temperature_w_per_m_k": {"100 K": 0.133, "150 K": 0.14, "200 K": 0.143, "250 K": 0.144, "300 K": 0.145, "400 K": 0.146, "500 K": 0.146, "600 K": 0.146}, "notes_on_the_results": {"cautions": ["In cell 1, some interpolated modes away from Γ are imaginary, and are left out."]}}, "minimum_thermal_conductivity": {"method": "Cahill and Pohl's formula, for comparison, with the speeds of sound from Voigt's averages of VASP's r²SCAN+rVV10 elastic constants. For those a learned potential proposed how the ions follow a strain.", "known_error": "It reads high. For about 35 chalcogenides, the value at 300 K was a median 1.3 times the measured one, and 1.1 to 2.1 for eight in ten. Such cells' Young's moduli average about 14% under the measured ones, so the speeds are probably a little low.", "longitudinal_and_transverse_speeds_km_per_s": [2.33, 1.26], "at_300_k_w_per_m_k": 0.27, "at_high_temperature_w_per_m_k": 0.28}, "thermodynamics": {"method": "Our harmonic sums over the same r²SCAN+rVV10 modes of our DFT code, at constant volume.", "known_error": "They weren't checked against measurements. They leave out anharmonicity, expansion, the glass transition and the configurational entropy.", "heat_capacity_j_per_g_k": {"100 K": 0.217, "150 K": 0.257, "200 K": 0.279, "250 K": 0.293, "300 K": 0.301, "400 K": 0.31, "500 K": 0.315, "600 K": 0.317}, "vibrational_entropy_at_300_k_j_per_k_and_mole_of_atoms": 40.8, "zero_point_energy_mev_per_atom": 29.8}, "vibrations": {"method": "Our sums over the same harmonic r²SCAN+rVV10 modes and Allen–Feldman diffusivities of our DFT code, with the cells pooled. A participation ratio is 1 where all atoms share a mode's energy equally.", "known_error": "They weren't checked against measurements. In four cells of various glasses, VASP's wavenumbers agreed within about 5 cm⁻¹ (root mean square). So small a cell describes the lowest band poorly, and overstates a localised mode's participation ratio.", "columns": ["per cent of the modes", "their mean diffusivity in mm²/s", "per cent of the conductivity at 300 K", "their mean participation ratio at Γ", "per cent of the infrared intensity at Γ, by the Born charges of cell 4"], "by_wavenumber_per_cm": {"0 to 50": [18.3, 0.292, 49.8, 0.36, 2.9], "50 to 100": [24.2, 0.15, 33.6, 0.36, 12.4], "100 to 150": [16.6, 0.07, 10.6, 0.25, 11.4], "150 to 200": [13.1, 0.038, 4.3, 0.16, 16.4], "200 to 250": [4.5, 0.013, 0.5, 0.05, 8.6], "250 to 300": [6.0, 0.009, 0.4, 0.04, 11.5], "300 to 350": [6.6, 0.008, 0.4, 0.04, 14.8], "350 to 400": [4.5, 0.008, 0.2, 0.06, 13.9], "400 to 450": [2.3, 0.004, 0.1, 0.04, 6.3], "450 to 500": [3.0, 0.001, 0.0, 0.02, 1.9], "500 to 550": [0.8, 0.001, 0.0, 0.02, 0.0], "550 to 600": [0.1, 0.0, 0.0, 0.02, 0.0]}}, "notes_on_the_results": {"remarks": ["One melt gave no relaxation. The relaxation stalled."]}, "run_times": ["r²SCAN+rVV10 relaxation, perturbation theory and Allen–Feldman sums in our DFT code, 4 runs (100 atoms): 683 to 849 s each on 16 vCPUs (AMD EPYC).", "r²SCAN+rVV10 relaxation, perturbation theory with a field and Allen–Feldman sums in our DFT code (100 atoms): 944 s on 16 vCPUs (AMD EPYC)."]}